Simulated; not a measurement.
{"formula": "CsGd2Ag3Se5", "space_group": "Cmcm", "property": "electric field gradients and quadrupole couplings", "method": {"name": "r²SCAN+rVV10", "program": "dft", "known_error": "In our tests on 74 crystals, none a known magnet or with a U, 83 quadrupole couplings lay typically 10% from the measured ones, but small ones can be far off, and in four salts with nearly degenerate d orbitals Fe's Mössbauer splittings were mostly 1.6 to 3 times too large."}, "notes": ["The gradients are for atoms at rest. Vzz is the tensor's principal value of largest size. A coupling is the size of eQVzz/h, for the isotope's tabulated quadrupole moment Q (Stone, IAEA, INDC(NDS)-0833, 2021). A site's number counts its element's sites in the structure's order.", "Spin–orbit coupling is left out, which can move the gradients at and beside Gd. In our tests it moved some heavy elements' by next to nothing, and Bi's in Bi₂Se₃ by over half.", "The gradient at Gd is less sure than the known error says: in our tests on three metals, Gd's was 0.4 to 1.6 times the measured one.", "The gradients are those of the magnetic state, whose order, uneven filling of the orbitals or slight distortion can give a site a gradient or an asymmetry that the structure's symmetry forbids. Where it makes a site's atoms differ, the largest is given. An NQR line leaves out the hyperfine field of that order, which would split it.", "The remaining notes are on the crystal's structure and ground state.", "The gap in r²SCAN+rVV10 is typically 20 to 30% too narrow, by our tests.", "r²SCAN+rVV10 can choose the wrong magnetic order, or give one to a crystal that really has none."], "caution": "Some of these results are doubtful; see the notes after them.", "structure": {"cell": {"a": 4.292, "b": 15.385, "c": 17.515}, "sites": [["Cs", "4c", 0, 0.0611, 0.25], ["Ag", "4c", 0, 0.3437, 0.25], ["Ag", "8f", 0, 0.4174, 0.5396], ["Gd", "8f", 0, 0.1929, 0.5952], ["Se", "4c", 0, 0.7468, 0.25], ["Se", "8f", 0, 0.1797, 0.07], ["Se", "8f", 0, 0.4326, 0.1171]], "relaxed_in": "r²SCAN+rVV10", "starting_structure": "a measured one from the Crystallography Open Database"}, "values": {"sites": {"Cs": {"Vzz_1e21_V_per_m2": 6.05, "asymmetry": 0.13, "Vzz_axis": "along a", "isotope": "133Cs", "quadrupole_coupling_size_MHz": 0.501, "highest_NQR_line_MHz": 0.107}, "Ag1": {"Vzz_1e21_V_per_m2": -6.33, "asymmetry": 0.41}, "Ag2": {"Vzz_1e21_V_per_m2": 1.9, "asymmetry": 0.3}, "Gd": {"Vzz_1e21_V_per_m2": -4.69, "asymmetry": 0.94, "isotope": "155Gd", "quadrupole_coupling_size_MHz": 144, "highest_NQR_line_MHz": 81.9}, "Se1": {"Vzz_1e21_V_per_m2": -8.85, "asymmetry": 0.72}, "Se2": {"Vzz_1e21_V_per_m2": -11.5, "asymmetry": 0.56}, "Se3": {"Vzz_1e21_V_per_m2": 19.1, "asymmetry": 0.3}}}, "ground_state": {"method": "r²SCAN+rVV10", "program": "dft", "energy_above_hull_meV_per_atom": 0, "magnetic_order": "antiferromagnetic"}, "notes_on_the_results": {"notes": ["Where the asymmetry is near 1, Vzz's sign and axis say little."]}, "run_times": {"this_property": ["r²SCAN+rVV10 single point with electric field gradients (44 atoms, 48 k-points, spin-polarised): 4.3 min on 16 vCPUs (AMD EPYC)."]}}